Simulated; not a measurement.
{"fragment": "Ti(NH3)Cl3", "formula": "TiH3NCl3", "face": "TiN(100)", "about": "Part of a network of reactions for the thermal atomic layer deposition of TiN on itself. The slab was cut from the crystal at rev-vdW-DF2's lattice (a = 4.230 Å), and is 6.4 Å thick, with its lowest 50% of atoms held and N and Ti outermost. In rev-vdW-DF2 it had the lowest surface energy of 6 endings with the film's own formula, of 6 low-index faces that aren't polar, each in its smallest cell. In rev-vdW-DF2's tests of this slab with Cl, CO and an adatom, a finer k-mesh than the energies' moved an energy of adsorption by up to 0.03 eV (1.4%), a wider cell (where the site was the same) by 0.010 eV (0.5%), and more held layers by 0.12 eV (6.2%), where the percentages are of those energies' mean size. Its low work function can bring the program's warning of density in the vacuum, but 7.5 Å more vacuum moved the energies of NH₃, NH₂ and Br by under 0.001 eV (0.1% of their binding). Vibrations are taken on a rigid slab, so by the reduced mass the stretch of a bond to one of its N, other than H's, can be a quarter or more too low.", "method": "Plane-wave PAW DFT. rev-vdW-DF2 made the structures and vibrations, from starts that learned potentials proposed, and r²SCAN+rVV10, optB88-vdW and RPBE are single points on those structures. optB88-vdW is close kin to rev-vdW-DF2, so their agreement shows little, and RPBE has no dispersion, so it binds large fragments too weakly. A star marks what is adsorbed. Each fragment is alone in its cell on a clean face, where a film that grows is crowded and rough. Energies are electronic, with no zero-point energy unless they say so. The slab is Ti48N48, with its lowest 48 atoms held, in a cell of 1.07 nm² by 25 Å, with a dipole correction. Its k-mesh is 2×2 shifted for structures and 3×3 for energies, which are extrapolated from a Gaussian smearing of 0.2 eV. Each energy had a search for lower electronic states. rev-vdW-DF2's also tested for a magnet, and the other methods have spin only where it found one. Free molecules and solids were relaxed in rev-vdW-DF2 too, in cells and meshes of their own, and each method has one cutoff for them and the slab. Atoms count as bonded within 1.22 times the sum of their covalent radii plus 0.1 Å, and hollows of different stacking aren't told apart. Wavenumbers are with the slab held still, so by the reduced mass the stretch of a bond to one of its atoms is too low, by up to about half where that atom is much the lighter.", "search": "The learned potential PET-MAD relaxed 112 starts, which were made by docking it at random sites. It then tried 96 changes to the lowest. Another learned potential relaxed 144 more starts. DFT relaxed 4 of the proposed structures.", "known_errors": ["Against 9 binding energies of H, O and small molecules on Ru, Rh and Ir, derived from measurements, the mean absolute error was 0.33 eV (29% of the mean size) in rev-vdW-DF2, 0.49 (43%) in r²SCAN+rVV10, 0.33 (29%) in optB88-vdW and 0.29 (25%) in RPBE. In rev-vdW-DF2, all of them were too strong. RPBE's error is mostly that of NH₃ and two alkanes, which it binds too weakly or not at all. In rev-vdW-DF2, 7 differences between them of over 0.2 eV (0.61 on average) were 25% off, and 100% had the right sign. So rev-vdW-DF2 missed our pass mark (0.2 eV and 25%, with differences under 50% off and 85% right in sign). Trends between faces are barely tested. No measured case had a halogen, a precursor or a large ligand, or was on Mo or a compound.", "In all 26 whole reactions that were checked against tabulated enthalpies (of metal halides, carbonyls and RuO₄), all four methods put the way from the gaseous precursor to the film too far uphill, by a mean 1.6 to 1.9 eV a molecule (47% to 57% of the mean size). Their spread doesn't show this error, and how it's shared among the steps is unknown.", "A random 75 early fragments were searched again, about three times as hard and from another seed. In rev-vdW-DF2 that found a state over 0.1 eV lower (3% of a mean formation energy) in 6 of them, by at most 0.8 eV. The larger ones among them had had about 50 to 65 starts on PET-MAD, where later ones have 112."], "formation_energy_eV": {"reaction": "Ti(solid) + 3 HCl(g) + NH3(g) → Ti(NH3)Cl3* + 1.5 H2(g)", "rev-vdW-DF2": -7.17, "r²SCAN+rVV10": -7.8, "optB88-vdW": -7.52, "RPBE": -5.19, "range": "2.61 eV, 38% of their mean size (0.63 eV without RPBE)", "signs": "agree"}, "in_rev-vdW-DF2": {"bonded": "Ti to 1 N and 4 Ti; Cl to 1 Ti (×3)", "bonds_to_the_slab_Å": {"Ti1–N(s)": [1.94], "Ti1–Ti(s)": [2.98, 2.99, 2.99, 3.01], "Cl2–Ti(s)": [2.52], "Cl3–Ti(s)": [2.59], "Cl4–Ti(s)": [2.59]}, "own_bonds_Å": {"Ti1–Cl2": 2.37, "Ti1–Cl3": 2.38, "Ti1–Cl4": 2.38, "Ti1–N5": 2.33, "N5–H6": 1.03, "N5–H7": 1.03, "N5–H8": 1.04}, "bader_charge_e": -0.39, "bader_charges_e": {"Ti1": 1.64, "Cl2": -0.67, "Cl3": -0.69, "Cl4": -0.69, "N5": -1.13, "H6": 0.39, "H7": 0.39, "H8": 0.38}, "work_function_eV": {"clean": 3.17, "with_it": 3.48}, "d_band_centre_of_the_bonded_atoms_when_clean_eV": 0.79, "largest_move_of_a_slab_atom_Å": 0.16, "wavenumbers_cm-1": "70 78 81 120 145 152 154 159 160 182 212 243 258 324 342 358 579 626 1239 1577 1590 3122 3333 3411", "structure_Å": "Ti1 0.00 0.00 1.99; Cl2 2.27 0.46 2.50; Cl3 -0.58 2.24 2.54; Cl4 0.33 -2.29 2.54; N5 -2.21 -0.44 2.55; H6 -2.11 -1.27 3.15; H7 -2.43 0.37 3.14; H8 -3.07 -0.61 1.99; Ti(s) -2.11 -0.43 -0.12; Ti(s) -0.42 2.15 -0.04; Ti(s) 2.15 0.43 -0.02; Ti(s) 0.44 -2.15 -0.04; N(s) 0.01 0.00 0.05"}, "run_times": ["a search for a fragment's poses with the learned potential PET-MAD (104 atoms): 918 s on 16 vCPUs (Intel Xeon).", "relaxations with a learned potential, and not DFT (104 atoms): 13 s on one shared H100.", "rev-vdW-DF2 relaxation of a slab, 5 runs (96 to 104 atoms): 72 to 1,518 s each on 16 vCPUs (AMD EPYC, Intel Xeon).", "rev-vdW-DF2 single point on a slab, with a search for lower electronic states, 2 runs (96 atoms): 53 to 339 s each on 16 vCPUs (AMD EPYC, Intel Xeon).", "r²SCAN+rVV10 single point on a slab, with a search for lower electronic states, 2 runs (96 to 104 atoms): 141 to 175 s each on 16 vCPUs (AMD EPYC).", "optB88-vdW single point on a slab, with a search for lower electronic states, 2 runs (96 to 104 atoms): 53 to 62 s each on 16 vCPUs (AMD EPYC).", "RPBE single point on a slab, with a search for lower electronic states, 2 runs (96 to 104 atoms): 84 to 125 s each on 16 vCPUs (AMD EPYC, Intel Xeon).", "rev-vdW-DF2 single point on a slab, with a search for lower electronic states (104 atoms): 751 s on 32 vCPUs (Intel Xeon).", "rev-vdW-DF2 force constants of an adsorbate by finite differences in the DFT code, 2 runs (104 atoms): 948 to 2,372 s each on 16 vCPUs (AMD EPYC, Intel Xeon)."]}